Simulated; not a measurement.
{"formula": "Mn5SnO12", "space_group": "C2/m", "property": "relaxed structure and formation energy", "method": {"name": "r²SCAN+U+rVV10 (U = 1.7 eV on Mn)", "program": "dft", "known_error": "On oxides and halides with a U in our tests, it missed measured formation enthalpies by 0.03 eV per atom and volumes by 2% on average. Its competing phases and elements may have used any of our builds. Put on one zero, their energies agreed within 0.13 meV per atom in nine of ten, but about one magnetic run in fifty ended in another state."}, "notes": ["A learned potential took the relaxation's first steps, and DFT finished it. No distortion of lower symmetry was looked for, except any that an order of spins or orbitals brings, so the crystal may be unstable against one.", "The values with spin–orbit coupling rest on a further run, with no atom moved and the spins started along c. All the others leave it out.", "The hull is built from a list of measured and predicted phases of these elements, in the same method. Most of those were relaxed by a learned potential and then loosely by DFT, which in a few left the potential's cell as it was.", "The energies of the metals with a U, and of O₂, F₂ and Cl₂, each have a shift that is fitted to measured formation enthalpies.", "A label such as Mn1 counts that element's sites, in the structure's order.", "The formation energy is relative to Mn's fitted energy, grey Sn and O₂'s fitted energy.", "Our list of phases has no other structure of this formula, so none was compared.", "In our tests on oxides, the gap in r²SCAN with a U missed measured ones by 0.5 eV on average, and was about as often too wide as too narrow.", "r²SCAN+U+rVV10 can choose the wrong magnetic order, or give one to a crystal that really has none."], "caution": "Some of these results are doubtful; see the notes after them.", "values": {"formation_energy_eV_per_atom": -1.735, "energy_above_hull_meV_per_atom": 140, "band_gap_eV": 1.94, "density_g_per_cm3": 4.98, "volume_Å3_per_atom": 10.84, "magnetic_order": "ferromagnetic", "kind_of_order_is_decided_in_this_method": true, "net_moment_μB_per_formula_unit": 15.0, "formation_energy_with_spin_orbit_eV_per_atom": -1.734, "band_gap_with_spin_orbit_eV": 1.94, "dimensions_of_bonding": 2, "is_polar": false, "nearest_neighbours_Å": {"Mn–O": 1.91, "Sn–O": 2.05}, "neighbours": {"Mn1, Mn2 and Mn3": "6 O at 1.91 to 1.93 Å [MnO₆ octahedron, angles 80 to 99°]", "Sn": "6 O at 2.05 Å [SnO₆ octahedron, angles 81 to 99°]", "O1 and O4": "2 Mn at 1.91 Å and 1 Sn at 2.05 Å", "O2 and O3": "3 Mn at 1.92 to 1.93 Å"}, "shortest_distances_of_other_pairs_Å": {"Mn–Mn": 2.92, "Mn–Sn": 2.93}, "lowest_mixture_of_other_formulas": [{"formula": "MnO2", "space_group": "P4_2/mnm", "share_of_atoms": 0.667, "formation_energy_eV_per_atom": -1.849, "structure_is_from": "the Materials Project"}, {"formula": "MnSnO4", "space_group": "Pbcn", "share_of_atoms": 0.333, "formation_energy_eV_per_atom": -1.927, "structure_is_from": "our own calculations"}], "energy_above_that_mixture_meV_per_atom": 140}, "structure": {"cell": {"a": 5.066, "b": 8.775, "c": 8.939, "beta": 100.89}, "sites": [["Mn", "2a", 0, 0, 0], ["Mn", "4g", 0, 0.3331, 0], ["Mn", "4h", 0, 0.1667, 0.5], ["Sn", "2d", 0, 0.5, 0.5], ["O", "4i", 0.1824, 0, 0.6121], ["O", "4i", 0.3687, 0, 0.1058], ["O", "8j", 0.1319, 0.1666, 0.8955], ["O", "8j", 0.2149, 0.3225, 0.6121]], "relaxed_in": "r²SCAN+U+rVV10 (U = 1.7 eV on Mn)", "before_relaxation": {"source": "a calculated one from the Alexandria database", "space_group": "C2/m", "cell": {"a": 5.172, "b": 8.966, "c": 10.301, "beta": 90.1}, "sites": [["Mn", "2a", 0, 0, 0], ["Mn", "4g", 0, 0.3333, 0], ["Mn", "4h", 0, 0.1667, 0.5], ["Sn", "2d", 0, 0.5, 0.5], ["O", "4i", 0.1464, 0, 0.5971], ["O", "4i", 0.3339, 0, 0.091], ["O", "8j", 0.1664, 0.1666, 0.9092], ["O", "8j", 0.1772, 0.3231, 0.597]]}}, "notes_on_the_results": {"notes": ["Through their 6 O, Mn1 and Mn2 each share edges with 6 Mn. Through its 6 O, Mn3 shares edges with 3 Mn and 3 Sn. Through its 6 O, Sn shares edges with 6 Mn.", "The strongest bonds, judged by their lengths, form layers, and the shortest contact between those is O–O at 2.98 Å.", "Occupations of the d shells' natural orbitals, out of 1 for each spin, with U = 1.7 eV on Mn: Mn1, majority 0.99 × 3, 0.53 × 2 and minority 0.31 × 2, 0.10 × 3; Mn2, majority 0.99 × 3, 0.53 × 2 and minority 0.31 × 2, 0.10 × 3; Mn3, majority 0.99 × 3, 0.51 × 2 and minority 0.33 × 2, 0.11 × 3.", "Whether the band gap is direct is left open, since the calculated cell is nearly 3 copies of a smaller one, whose bands it folds together."]}, "run_times": {"relaxation_and_ground_state": ["The learned potential PET-OMat, first guess at the structure, which DFT may not use (18 atoms): 12 s on 4 vCPUs (AMD EPYC).", "r²SCAN+U+rVV10 single point, 32 runs (spin-polarised): from 8 s (18 atoms, 72 k-points, light settings) to 20 s (72 atoms, 18 k-points, light settings) on 16 vCPUs (AMD EPYC), summing to 6.7 min.", "r²SCAN+U+rVV10 single point, 9 runs (18 atoms, 48 k-points, light settings): from 14 s to 22 s (spin-polarised) on 4 vCPUs (AMD EPYC), summing to 2.7 min.", "r²SCAN+U+rVV10 relaxation, 6 runs (spin-polarised): from 9 s (18 atoms, 48 k-points, 2 steps) to 54 s (36 atoms, 120 k-points, 2 steps) on 16 vCPUs (AMD EPYC), summing to 2.8 min.", "r²SCAN+U+rVV10 single point with band energies, 4 runs (18 atoms, spin-polarised): from 12 s (40 k-points, bands at 21 k-points) to 29 s (240 k-points, bands at 64 k-points) on 16 vCPUs (AMD EPYC), summing to 88 s.", "r²SCAN+U+rVV10+SOC single point with band energies (18 atoms, 40 k-points, bands at 21 k-points): 21 s on 16 vCPUs (AMD EPYC).", "Together these used 3.2 vCPU-hours."]}}